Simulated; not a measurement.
{"formula": "RhNbO4", "space_group": "I4_1md", "property": "lattice thermal conductivity", "of": {"temperature_K": 600}, "method": {"name": "the phonons' Boltzmann equation with three-phonon, four-phonon and isotope scattering, and wave-like tunnelling between branches, on forces from r²SCAN", "program": "The DFT code, phono3py 4.13 and FourPhonon 1.3, with our own scripts for the force constants", "known_error": "In our test of r²SCAN near 300 K on 44 crystals that are bonded in three dimensions, it lay typically 13% above single crystals' measured values and 50% above polycrystals', and one in ten was off by a factor of 2."}, "notes": ["The crystal is taken as perfectly ordered, and any mixing of its elements on one kind of site, as in a solid solution, would usually lower the conductivity, and greatly if their masses differ widely.", "The conductivity is a mean over directions, for the perfect lattice as it is at 0 K, whether or not that survives to this temperature.", "The force constants were fitted to the forces in 118 randomly displaced supercells, with Born charges found by perturbation theory with r²SCAN.", "The strongest bonds set the cubic forces' share, which says little of a loosely held atom.", "The carriers' medians are weighted by the heat that each mode carries, and that of the free path needn't be the product of the other two. These medians follow whichever modes still carry the heat, so more scattering can raise them.", "Branches are counted from the lowest at each wavevector.", "The phonons' mesh has 686 wavevectors, and a listed mode's share of the heat is that of all its equivalent wavevectors together. The modes nearest Γ also stand for the longer waves that the mesh misses, so their shares, and those of the lowest frequencies, depend on the mesh.", "Tunnelling between branches is in the conductivity, and is left out of the shares of the heat and of the medians.", "An element's sites are numbered in the order in which the structure lists them.", "Wavevectors q are in the reciprocal axes of the conventional cell.", "The remaining notes are on the crystal's structure and ground state.", "In our tests on compounds of Rh, Ir, Pd, Pt or Au with oxygen or a halogen, the gap in r²SCAN was typically 30 to 50% narrower than HSE06's, which may itself be too wide."], "caution": "The crystal's structure or ground state is in some doubt; see the notes after the results.", "structure": {"cell": {"a": 6.702, "c": 5.99}, "sites": [["Rh", "4a", 0, 0, 0], ["Nb", "4a", 0, 0, 0.4831], ["O", "8b", 0, 0.1955, 0.7423], ["O", "8b", 0, 0.2043, 0.2599]], "relaxed_in": "r²SCAN", "starting_structure": "a calculated one from the Materials Project"}, "values": {"conductivity_W_per_m_K": 5.5, "conductivity_by_axis_W_per_m_K": {"a": 5.7, "b": 5.7, "c": 4.9}, "isotopically_pure_conductivity_W_per_m_K": 5.5, "conductivity_in_100_nm_grains_W_per_m_K": 4.2, "conductivity_by_axis_within_one_100_nm_grain_W_per_m_K": {"a": 4.4, "b": 4.4, "c": 3.9}, "frequency_below_which_heat_is_carried_in_100_nm_grains_cm-1": {"50%": 114, "90%": 275}, "percent_of_heat_by_the_lowest_three_branches_in_100_nm_grains": 56, "lattice_thermal_diffusivity_mm2_per_s": 1.6, "isochoric_heat_capacity_MJ_per_m3_K": 3.38, "heat_carriers": {"median_free_path_nm": 20, "median_speed_km_per_s": 3.6, "median_lifetime_ps": 4.2, "percent_of_heat_capacity_that_carries_half_the_heat": 0.72}, "frequency_below_which_heat_is_carried_cm-1": {"50%": 82, "90%": 246}, "percent_of_heat_by_frequency_cm-1": {"0 to 50": 23, "50 to 100": 38, "100 to 150": 13, "150 to 200": 10, "200 to 250": 6, "250 to 300": 4, "300 to 350": 2, "over 350": 3}, "percent_of_heat_by_branch": {"1": 24, "2": 22, "3": 20, "4": 7, "5": 4, "6": 4, "7 to 36": 19}, "modes_that_carry_the_most_heat": [{"branch": 2, "at": "q = (1/7, 0, 0)", "equivalent_wavevectors": 4, "frequency_cm-1": 28, "speed_km_per_s": 3.8, "lifetime_ps": 60, "percent_of_heat": 5.9}, {"branch": 1, "at": "q = (1/7, 0, 0)", "equivalent_wavevectors": 4, "frequency_cm-1": 17, "speed_km_per_s": 2.4, "lifetime_ps": 120, "percent_of_heat": 4.8}, {"branch": 3, "at": "q = (1/7, 0, 1/7)", "equivalent_wavevectors": 8, "frequency_cm-1": 83, "speed_km_per_s": 7.5, "lifetime_ps": 5.6, "percent_of_heat": 4.0}, {"branch": 3, "at": "q = (0, 0, 1/7)", "equivalent_wavevectors": 2, "frequency_cm-1": 61, "speed_km_per_s": 7.5, "lifetime_ps": 15, "percent_of_heat": 3.3}, {"branch": 3, "at": "q = (1/7, 0, 0)", "equivalent_wavevectors": 4, "frequency_cm-1": 62, "speed_km_per_s": 8.5, "lifetime_ps": 6.3, "percent_of_heat": 3.0}, {"branch": 1, "at": "q = (1/7, 1/7, 0)", "equivalent_wavevectors": 4, "frequency_cm-1": 39, "speed_km_per_s": 3.8, "lifetime_ps": 30, "percent_of_heat": 2.5}, {"branch": 2, "at": "q = (1/7, 0, 1/7)", "equivalent_wavevectors": 8, "frequency_cm-1": 46, "speed_km_per_s": 4.1, "lifetime_ps": 12, "percent_of_heat": 2.4}, {"branch": 2, "at": "q = (2/7, 1/7, 0)", "equivalent_wavevectors": 8, "frequency_cm-1": 69, "speed_km_per_s": 7.2, "lifetime_ps": 4.8, "percent_of_heat": 2.3}], "heat_capacity_weighted_anharmonic_linewidth_percent_of_frequency": 3.9, "cubic_forces_at_classical_thermal_displacements_percent_of_harmonic": 20, "four_phonon_percent_of_heat_carrying_phonons_scattering": 12, "tunnelling_percent_of_conductivity": 15}, "ground_state": {"method": "r²SCAN", "program": "dft", "energy_above_hull_meV_per_atom": 12, "magnetic_order": "none"}, "notes_on_the_results": {"notes": ["The conductivity would be 12% higher without four-phonon scattering, and 1% higher in the relaxation-time approximation.", "Our own correction for the longest sound waves, which phono3py's mesh samples poorly, gives 13% of the conductivity.", "The grains' walls are taken to scatter every phonon. The conductivity in grains includes 0.80 W/(m K) of tunnelling, which was calculated again with the walls' scattering added to the modes' widths. The values by axis within one grain include tunnelling.", "Tunnelling isn't calculated again for the mean values without four-phonon scattering and with one isotope of each element, but is held at 0.80 W/(m K).", "By the fitted force constants, the lowest optical mode at Γ is 123 cm⁻¹, moving the atoms mostly perpendicular to c, with 47% of its kinetic energy on Nb, 34% on Rh and 19% on O (14% on O2); and the lowest mode of the waves that double the cell, at the zone-boundary point q = (0, 0, 1), is 78 cm⁻¹, moving the atoms mostly perpendicular to c, with 76% of its kinetic energy on Nb and 17% on Rh. A mode can be low because its atoms are heavy, so these shares needn't show which atom is held most loosely.", "A separate calculation of its harmonic spectrum, by frozen waves, found no imaginary mode at its own wavevectors.", "The remaining notes are on the crystal's structure and ground state.", "The crystal lies 12 meV per atom above another structure of this formula, one from our own calculations in space group P-42_1m."]}, "run_times": {"this_property": ["Drawing of randomly displaced supercells: 2 s on 4 vCPUs (AMD EPYC).", "r²SCAN single point, 86 runs: from 6 s (48 atoms, 12 k-points) to 47 s (36 atoms, 36 k-points) on 16 vCPUs, summing to 17 min.", "r²SCAN single point, 36 runs: from 16 s (36 atoms, 12 k-points) to 27 s (36 atoms, 18 k-points) on 4 vCPUs (AMD EPYC), summing to 12 min.", "r²SCAN DFPT permittivity and Born charges with their ground state (12 atoms, 192 k-points, further k-points of its own for the field's response): 15 s on 16 vCPUs (AMD EPYC).", "phono3py and FourPhonon, phonon Boltzmann transport with three-phonon scattering and randomly sampled four-phonon processes, after a fit of force constants to given forces (12 atoms, 686 three-phonon q-points): 3.4 min on 16 vCPUs (Intel Xeon).", "Together these used 6.2 vCPU-hours."]}}